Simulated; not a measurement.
{"formula": "KErMo2O8", "space_group": "Pbcn", "property": "Bader charges", "method": {"name": "r²SCAN, with Bader's analysis of the density", "program": "our DFT code", "known_error": "In our tests on ten compounds of lanthanides with 4f in the core, our DFT code's charge on the lanthanide was 0.03 to 0.08 e higher than VASP's, and no other element's differed by more."}, "notes": ["Sites are numbered by element in the order of the structure's list, and are given only where an element's atoms differ by 0.05 e or more.", "A Bader charge is not an oxidation state: in a salt it's usually smaller, and in an alloy it also counts how the atoms share the space.", "Our own script averages the atoms' charges, and gives any maximum of the density on a bond between two like atoms of a non-metal or metalloid to those atoms.", "The remaining notes are on the crystal's structure and ground state.", "Er is calculated as trivalent, with its 4f electrons held in the core, so their moment and levels are left out. Its PAW file is pslibrary's, regenerated with an added f projector that was set by agreement with VASP.", "The gap in r²SCAN is usually too narrow, but the 4f levels that are left out, above all Pr's and Tb's, can really lie inside a wide gap, and make the real one narrower still."], "structure": {"cell": {"a": 5.038, "b": 18.55, "c": 7.86}, "sites": [["K", "4c", 0, 0.2252, 0.25], ["Er", "4c", 0, 0.9963, 0.25], ["Mo", "8d", 0.0209, 0.4002, 0.5094], ["O", "8d", 0.1055, 0.3139, 0.985], ["O", "8d", 0.2343, 0.4038, 0.3312], ["O", "8d", 0.2421, 0.4076, 0.6862], ["O", "8d", 0.2477, 0.034, 0.5031]], "relaxed_in": "r²SCAN", "starting_structure": "a measured one from the Crystallography Open Database"}, "values": {"mean_charges_e": {"K": 0.9, "Er": 2.29, "Mo": 2.75, "O": -1.09}, "charges_of_unlike_sites_e": {"O1": -0.96, "O2": -1.07, "O3": -1.12, "O4": -1.2}, "mean_basin_volumes_Å3": {"K": 20.6, "Er": 12.2, "Mo": 9.9, "O": 15.6}}, "ground_state": {"method": "r²SCAN", "program": "our DFT code", "energy_above_hull_meV_per_atom": 0, "magnetic_order_without_4f_moments": "none"}, "notes_on_the_results": {"notes": ["The basins leave out 3% of the cell, where the density is under 0.001 electrons per bohr³."]}, "run_times": {"this_property": ["Our DFT code, r²SCAN single point with Bader charges (48 atoms, 48 k-points): 46 s on 16 vCPUs (AMD EPYC)."]}}